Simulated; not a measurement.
{"formula": "Ba2LaUO6", "space_group": "R-3", "property": "relaxed structure and formation energy", "method": {"name": "r²SCAN+U (U = 1 eV on uranium)", "program": "dft", "known_error": "On oxides and halides of Ce and uranium in our tests, it missed measured formation enthalpies by 0.04 eV per atom on average."}, "notes": ["A learned potential took the relaxation's first steps, and DFT finished it. No distortion of lower symmetry was looked for, except any that an order of spins or orbitals brings, so the crystal may be unstable against one.", "The values with spin–orbit coupling rest on a further run, with no atom moved and the spins started along c. All the others leave it out.", "The hull is built from a list of measured and predicted phases of these elements, in the same method. Most of those were relaxed by a learned potential and then loosely by DFT, which in a few left the potential's cell as it was.", "The energies of the metals with a U, and of O₂, F₂ and Cl₂, each have a shift that is fitted to measured formation enthalpies.", "Through its 9 O, Ba shares faces with 1 La and 1 U, edges with 6 Ba, 3 La and 3 U, and corners with 6 Ba. Through its 6 O, La shares faces with 2 Ba, edges with 6 Ba, and corners with 6 U. Through its 6 O, U shares faces with 2 Ba, edges with 6 Ba, and corners with 6 La.", "The moments on uranium are the spins alone, without the orbital moment, which opposes the spin and is usually as large or larger. The real moments on uranium, and their order, may be quite different, or they may vanish.", "Uranium has no stable isotope, so this crystal is radioactive.", "Its gap is called direct or indirect in the zone of the magnetic cell, which is twice as large as the crystal's primitive cell and folds its bands.", "The formation energy isn't corrected for spin–orbit coupling.", "In our tests on UO₂, CeO₂ and CeF₃, the gap in r²SCAN+U was about 1 to 3 eV too narrow (against the measured gaps in Chen and Kaltsoyannis, J. Phys. Chem. C 126, 11426, 2022; Lukens et al., Chemical Science, 2023; and Itoh et al., Journal of Luminescence, 2009).", "With spin–orbit coupling a gap in r²SCAN+U is usually too narrow, so it needn't be nearer the real one than the gap without.", "r²SCAN+U can choose the wrong magnetic order, or give one to a crystal that really has none."], "caution": "Some of these results are doubtful; see the notes after them.", "structure": {"cell": {"a": 6.343, "c": 15.211}, "sites": [["Ba", "6c", 0, 0, 0.2537], ["La", "3a", 0, 0, 0], ["U", "3b", 0, 0, 0.5], ["O", "18f", 0.0232, 0.4323, 0.2478]], "relaxed_in": "r²SCAN+U (U = 1 eV on uranium)", "before_relaxation": {"source": "a guess, made by putting other elements into another crystal's structure, and relaxing or resizing it with learned potentials", "space_group": "R-3", "cell": {"a": 6.327, "c": 15.238}, "sites": [["Ba", "6c", 0, 0, 0.2545], ["La", "3a", 0, 0, 0], ["U", "3b", 0, 0, 0.5], ["O", "18f", 0.0232, 0.4338, 0.2481]]}}, "values": {"formation_energy_eV_per_atom": -3.526, "energy_above_hull_meV_per_atom": 0, "band_gap_eV": 2.76, "gap_is_direct": true, "least_direct_gap_eV": 2.76, "density_g_per_cm3": 7.03, "volume_Å3_per_atom": 17.67, "magnetic_order": "antiferromagnetic", "kind_of_order_is_decided_in_this_method": false, "net_moment_μB_per_formula_unit": 0.0, "band_gap_with_spin_orbit_eV": 2.52, "dimensions_of_bonding": 3, "is_polar": false, "nearest_neighbours_Å": {"U–O": 2.16, "La–O": 2.4, "Ba–O": 2.67}, "neighbours": {"Ba": "9 O (3 at 2.67, 3 at 3.08 and 3 at 3.26 Å) [3 more O at 3.68 Å]", "La": "6 O at 2.40 Å [LaO₆ octahedron, angles 86 to 94°]", "U": "6 O at 2.16 Å [UO₆ octahedron]", "O": "1 U at 2.16 Å, 1 La at 2.40 Å and 3 Ba (1 at 2.67, 1 at 3.08 and 1 at 3.26 Å)"}, "shortest_distances_of_other_pairs_Å": {"Ba–U": 3.75, "Ba–La": 3.86}, "lowest_mixture_of_other_formulas": [{"formula": "Ba17U11O42", "space_group": "P-1", "share_of_atoms": 0.375, "formation_energy_eV_per_atom": -3.412, "structure_is_from": "the Materials Project"}, {"formula": "Ba3UO6", "space_group": "P2_1/c", "share_of_atoms": 0.268, "formation_energy_eV_per_atom": -3.296, "structure_is_by_analogy": true}, {"formula": "BaLa2O4", "space_group": "Pnma", "share_of_atoms": 0.2, "formation_energy_eV_per_atom": -3.517, "structure_is_from": "the Materials Project"}, {"formula": "La3UO7", "space_group": "Cmcm", "share_of_atoms": 0.157, "formation_energy_eV_per_atom": -3.819, "structure_is_from": "Alexandria"}], "energy_above_that_mixture_meV_per_atom": -61}, "notes_on_the_results": {"notes": ["The lowest orders that were compared lie within 1 meV per magnetic atom of each other, so in this method the crystal would order only below about 10 K, if at all, unless other pairs of spins couple more strongly.", "The formation energy is relative to bcc Ba, double hcp La, uranium's fitted energy and O₂'s fitted energy.", "Another structure of this formula, one from Alexandria in space group I4/m, lies 8 meV per atom above the crystal.", "The relaxed crystal is itself among the listed phases, one built by analogy with a form of Ba₂PrNbO₆.", "The magnetic order is undecided, since the lowest states are too close to rank with confidence.", "The gap depends on the order: in r²SCAN+U and on the same k-points, another state, with a net moment of 1.0 μB per formula unit, has a gap that is 0.08 eV narrower.", "Occupations of the f shells' natural orbitals, out of 1 for each spin, with U = 1 eV on uranium: U, majority 1.00, 0.23 × 3, 0.08 × 3 and minority 0.18, 0.17 × 2, 0.08 × 3, 0.00. These 5f orbitals are found without spin–orbit coupling, which would mix them, so the real states are combinations of them.", "The electrons with a U may settle in several states, and this is the lowest that a search found in this cell."]}, "run_times": {"relaxation_and_ground_state": ["The learned potential PET-OMat, first guess at the structure, which DFT may not use (10 atoms): 7 s on 4 vCPUs (AMD EPYC).", "r²SCAN+U single point, 8 runs: from 15 s (10 atoms, 4×4×4 k-mesh, light settings) to 92 s (10 atoms, 6×6×6 k-mesh, spin-polarised) on 4 vCPUs (Intel Xeon), summing to 4.9 min.", "r²SCAN+U single point, 3 runs (20 atoms, spin-polarised): from 24 s (32 k-points, light settings) to 29 s (108 k-points) on 16 vCPUs (Intel Xeon), summing to 79 s.", "r²SCAN+U search for the lowest filling of the orbitals, 2 runs (16 k-points, spin-polarised, light settings): 38 s (20 atoms) and 79 s (10 atoms) on 4 vCPUs (Intel Xeon).", "r²SCAN+U relaxation (10 atoms, 4×4×4 k-mesh, spin-polarised, 6 steps): 19 s on 16 vCPUs (AMD EPYC).", "r²SCAN+U single point with band energies, 4 runs (20 atoms, spin-polarised): from 16 s (108 k-points, bands at 30 k-points) to 70 s (108 k-points, bands at 41 k-points) on 16 vCPUs, summing to 2.5 min.", "r²SCAN+U+SOC single point with band energies, 2 runs (20 atoms, 25 k-points): 41 s (bands at 9 k-points) and 7.7 min (with a search for the band edges over many further k-points) on 16 vCPUs.", "Together these used 3.8 vCPU-hours."]}}